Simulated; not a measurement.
{"property": "migration barrier of a dopant or an impurity", "host": "HfSiO4", "host_structure": "zircon-type", "guest": "Ru", "defect": "interstitial Ru", "charge": 1, "unpaired_electrons": 1, "choice_of_charge": "A rough first look in r²SCAN tried the charges +4, +3, +2 and +1. This one was taken as the lowest of those over part of the gap. It needn't be the stable one at a given Fermi level.", "definition": "The highest point of the lowest path that was found on which the guest can travel without end in at least one direction, counted from the defect's lowest form (a form is a relaxed local minimum), at a fixed charge and spin. As for diffusion in equilibrium, the path needn't pass through that form, though a guest that starts there has to get out of it first. The guest may take a host atom's site while that atom stays beside it (within 3.3 Å for the lowest form, unless the path has a lower one, and about 4.7 Å on the way, or 0.3 Å more in the larger cell). It leaves out the energy to form the defect, and any trapping at others.", "method": "Plane-wave PAW DFT in our DFT code, on the host's r²SCAN lattice, with the supercell fixed and all atoms free. Forms were relaxed from many starts and joined by climbing-image elastic bands, in r²SCAN at 420 eV, in 96 sites with one mean-value k-point. The search then went on from its low forms and hops in 324 sites with the Γ point. In all it took 133 relaxations and 78 bands in r²SCAN. r²SCAN's barrier is from single points on the deciding structures, at 520 eV with one mean-value k-point. HSE06's adds to each of those the change from r²SCAN to HSE06 in the 96-site cell, where both relaxed the forms and the bands. HSE06 had no search of its own. The number of unpaired electrons was held, and a path on which it changes could be lower. A charged cell has a uniform background, and no correction, which would nearly cancel in a barrier. There is no zero-point, thermal, spin–orbit or added dispersion term.", "known_errors": "Against measured barriers of interstitials, r²SCAN missed 13 in covalent semiconductors, mostly silicon, by 0.11 eV on average (at worst 0.75 too low); 5 of H, Li and He in TiO₂, SnO₂ and In₂O₃ by 0.42 eV on average (at worst 1.15 too low); and 10 loosely measured ones, most in nitrides, by 0.43 eV on average (at worst 1.15 too low). HSE06 did about as well. None was of a halogen or in HfO₂, ZrO₂ or Al₂O₃, and a measured barrier can include trapping or be along a harder direction. The search can miss a lower form or path. A second one, with other random starts and twice the effort, moved 3 of 97 barriers by over 0.1 eV. VASP, on the same structures, came within 0.02 eV of 18 r²SCAN barriers of closed-shell defects in hosts with a gap, on average, and 0.11 at worst.", "doubts": ["Some of these results are doubtful; see the notes after them."], "migration_barrier_eV": {"r2SCAN": 1.4, "HSE06": 1.44}, "r2SCAN_barrier_is_for_travel": "along [0 0 1]", "directions": {"about": "These are r²SCAN's as relaxed, and those by extent count from form A. Directions and planes are in the conventional cell, and stand for their equivalents, which together may span more dimensions than one path does. All but the lowest had a lighter search, and so are upper bounds.", "r2SCAN_barriers_by_extent_of_travel_eV": {"along [0 0 1]": 1.41, "in all three dimensions": 3.24}}, "path": {"about": "Structures and energies here are r²SCAN's as relaxed, before the final single points, and energies count from form A. A letter stands for all of a form's copies by symmetry, and a hop may be taken either way. Up to five of the lowest forms are listed, with those on the path. Other atoms than those named may lie well off their sites.", "forms": {"A": {"r2SCAN_energy_eV": 0.0, "is": "Ru between the sites. Nearest to the guest are 6 O at 2.05 to 2.47 Å and 2 Si at 2.45 to 2.49 Å."}, "B": {"r2SCAN_energy_eV": 0.38, "is": "Ru between the sites. Nearest to the guest are 6 O at 2.09 to 2.25 Å and 2 Hf at 2.59 Å."}, "C": {"r2SCAN_energy_eV": 1.72, "is": "Ru between the sites. Nearest to the guest are 6 O at 2.03 to 2.48 Å, 1 Si at 2.41 Å and 1 Hf at 2.45 Å."}, "D": {"r2SCAN_energy_eV": 2.94, "is": "Ru between the sites. Nearest to the guest are 4 O at 2.03 to 2.15 Å, 2 Si at 2.22 Å and 2 O at 2.42 to 2.43 Å."}}, "hops": [{"hop": 1, "between": ["B", "A"], "largest_moves": "Ru by 1.4 Å", "r2SCAN_energies_along_it_eV": [0.38, 0.03, 1.41, 0.33, 0.0], "is_the_highest": true, "its_moments_or_occupations_change_on_the_way": true}], "a_sequence_of_hops_that_repeats": [1], "at_the_highest_saddle": "Nearest to the guest are 4 O at 2.09 to 2.20 Å, 1 Si at 2.47 Å and 2 O at 2.54 to 2.57 Å."}, "other_spins_with_energies_over_this_lowest_form": [{"unpaired_electrons": 3, "lowest_form_eV": {"r2SCAN": 0.99, "HSE06": 1.04}, "top_of_its_path_eV": {"r2SCAN": 1.05, "HSE06": 1.08}}], "r2SCAN_as_relaxed_by_sites_in_the_supercell_eV": {"96": 1.4, "324": 1.41, "96, for the larger cell's form and saddle": 1.42}, "structures": {"about": "The cells are the host's r²SCAN ones. The atoms are those within 4.5 Å of the guest, in Å from it, as r²SCAN relaxed them. The saddle needn't lie beside the lowest form.", "space_group": "I4_1/amd (141)", "conventional_cell_ang": [[6.582, 0.0, 0.0], [0.0, 6.582, 0.0], [0.0, 0.0, 5.971]], "supercell_ang": [[-9.872, 9.872, 8.957], [9.872, -9.872, 8.957], [9.872, 9.872, -8.957]], "lowest_form": ["Ru 0.00 0.00 0.00", "O 2.02 -0.25 0.25", "O -2.02 -0.25 -0.35", "O -0.45 -1.41 1.59", "O 0.40 1.76 -1.23", "O -0.45 1.99 1.14", "Si 1.72 -1.52 -0.83", "O 0.44 -1.53 -1.89", "Si -1.83 -1.55 0.68", "Hf 1.72 1.92 0.74", "Hf -1.76 1.92 -0.83", "O 1.64 0.63 2.58", "Hf 1.70 -1.47 2.19", "O 1.69 -2.69 0.29", "O -1.68 0.62 -2.69", "O -1.75 -2.69 -0.44", "Hf -1.71 -1.48 -2.34", "Si -1.69 1.88 2.19", "Si 1.65 1.82 -2.31", "O -2.89 1.89 1.10", "O 2.84 1.89 -1.22", "O -1.67 0.62 3.22", "O -2.92 -1.55 1.84", "O 1.65 0.60 -3.36", "O 2.88 -1.53 -1.94", "O 1.62 3.94 0.27", "O 0.40 -1.44 4.04", "O -1.68 3.95 -0.41", "Hf -1.70 -1.44 3.71", "O 3.75 1.87 1.11", "O 1.67 3.07 2.61", "O -3.79 1.87 -1.23", "O 3.74 -1.49 1.79", "Hf 1.64 -1.47 -3.83", "O -1.68 3.05 -2.72", "Si 1.63 1.84 3.68", "O -0.46 -1.45 -4.21", "O -3.77 -1.48 -1.91"], "highest_saddle": ["Ru 0.00 0.00 0.00", "O 0.37 1.83 -0.95", "O 0.29 -2.04 -0.39", "O 1.76 0.48 1.08", "O -2.10 0.43 0.46", "Si 1.71 1.79 0.04", "O -0.56 -1.60 1.90", "O -1.74 -0.46 -1.83", "Hf -1.92 -1.81 0.04", "Si 1.53 -1.70 -1.46", "Hf 1.59 -1.76 1.56", "Si -1.84 1.64 1.54", "Hf -1.87 1.69 -1.47", "O 1.51 -0.45 -2.52", "O -0.56 1.60 2.55", "O 2.73 -1.69 -0.36", "O -1.80 2.84 0.44", "O 2.81 1.72 -1.10", "O 1.62 2.91 1.17", "O -0.55 1.62 -3.32", "Hf 1.55 1.65 -2.99", "O 1.52 -0.45 3.41", "Hf 1.54 1.66 3.06", "Si -1.78 -1.67 -2.94", "Si -1.77 -1.66 3.01", "O -1.86 -2.90 -1.88", "O -3.00 -1.73 1.95", "O 1.57 -2.88 -2.56", "O -1.81 -3.81 0.46", "O 1.57 -3.79 1.15", "O -3.92 -1.69 -0.38", "O -3.00 1.68 2.65", "O -3.90 1.68 -1.07", "O -0.55 -1.69 -4.00", "O 3.62 -1.68 1.96", "O -1.79 -0.44 4.08"]}, "notes_on_the_results": {"doubts": ["If the spin changes on the way, to 3 unpaired electrons, the barrier in r²SCAN could be as low as 1.05 eV. The crossing between the spins wasn't calculated.", "If the spin changes on the way, to 3 unpaired electrons, the barrier in HSE06 could be as low as 1.08 eV. The crossing between the spins wasn't calculated."]}, "warnings_in_any_run_including_those_set_aside": {"cutoff_below_recommended": "The cutoff of 420 eV is below the recommended 500 eV.", "changed_orbitals": "An atom's p, d or f electrons moved to other orbitals or atoms between two SCF runs.", "changed_spin": "The magnetic moment of an atom or the cell changed by 0.5 Bohr magnetons between two SCF runs.", "lost_moment": "An atom or the cell lost its initial magnetic moment.", "neb_electronic_states": "The barrier may be based on energies from two different electronic states.", "neb_end_point": "The first end point is at least 0.414 eV higher than another geometry on the same side of the energy maximum, so the barrier from this end point is underestimated."}, "run_times": ["a first look at one charge, with several r²SCAN relaxations side by side, in our DFT code (97 atoms): 714 s on 16 vCPUs (AMD EPYC).", "a stretch of the search, which is many r²SCAN relaxations and elastic bands, in our DFT code, 5 runs (97 atoms): 4,402 to 7,300 s each on 16 vCPUs (AMD EPYC).", "r²SCAN single point, in our DFT code, 6 runs (97 atoms): 23 to 32 s each on 16 vCPUs (AMD EPYC).", "a stretch of the search, which is many r²SCAN relaxations and elastic bands, in our DFT code, 2 runs (325 atoms): 3,852 to 4,125 s each on 32 vCPUs (AMD EPYC).", "r²SCAN single point, at the higher cutoff and on the finer mesh, in our DFT code, 4 runs (325 atoms): 256 to 412 s each on 16 vCPUs (AMD EPYC).", "relaxations in r²SCAN and then in HSE06, in our DFT code, 2 runs (97 atoms): 295 to 330 s each on 16 vCPUs (AMD EPYC).", "elastic bands in r²SCAN and then in HSE06, with their ends' relaxations, in our DFT code, 2 runs (97 atoms): 1,890 to 1,898 s each on 16 vCPUs (AMD EPYC).", "HSE06 single point, in our DFT code, 2 runs (97 atoms): 165 to 210 s each on 16 vCPUs (AMD EPYC)."]}